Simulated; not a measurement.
{"formula": "La2Pt4ZnGa3", "space_group": "P-4m2", "property": "relaxed structure and formation energy", "method": {"name": "r²SCAN", "program": "our DFT code", "known_error": "On alloys and other crystals with few anions or none in our tests, it missed measured formation enthalpies by 0.05 eV per atom and volumes by 1.5% on average. Its competing phases and elements may have used any of our builds. Put on one zero, their energies agreed within 0.13 meV per atom in nine of ten, but about one magnetic run in fifty ended in another state."}, "notes": ["A learned potential took the relaxation's first steps, and DFT finished it. No distortion of lower symmetry was looked for, except any that an order of spins or orbitals brings, so the crystal may be unstable against one.", "The values with spin–orbit coupling rest on a further run, with no atom moved. All the others leave it out. In our tests on six compounds, our DFT code and VASP differed by 0.01 eV per atom on average in the coupling's effect on the formation energy.", "The hull is built from a list of measured and predicted phases of these elements, in the same method. Most of those were relaxed by a learned potential and then loosely by DFT, which in a few left the potential's cell as it was.", "In our tests the cohesive energies of 22 transition metals missed by 0.4 eV per atom on average, and a compound carries its elements' errors in proportion.", "The states at the Fermi level are averaged over about 0.1 eV.", "A label such as Pt1 counts that element's sites, in the structure's order.", "The formation energy is relative to double hcp La, fcc Pt, hcp Zn and α-Ga.", "Our list of phases has no other structure of this formula, so none was compared."], "caution": "Some of these results are doubtful; see the notes after them.", "structure": {"cell": {"a": 4.26, "c": 10.694}, "sites": [["La", "2g", 0, 0.5, 0.2538], ["Pt", "1a", 0, 0, 0], ["Pt", "1b", 0.5, 0.5, 0], ["Pt", "2g", 0, 0.5, 0.6358], ["Zn", "1c", 0.5, 0.5, 0.5], ["Ga", "1d", 0, 0, 0.5], ["Ga", "2g", 0, 0.5, 0.8716]], "relaxed_in": "r²SCAN", "before_relaxation": {"source": "a calculated one from the Alexandria database", "space_group": "P-4m2", "cell": {"a": 4.28, "c": 10.803}, "sites": [["La", "2g", 0, 0.5, 0.2531], ["Pt", "1a", 0, 0, 0], ["Pt", "1b", 0.5, 0.5, 0], ["Pt", "2g", 0, 0.5, 0.637], ["Zn", "1c", 0.5, 0.5, 0.5], ["Ga", "1d", 0, 0, 0.5], ["Ga", "2g", 0, 0.5, 0.8713]]}}, "values": {"formation_energy_eV_per_atom": -1.027, "energy_above_hull_meV_per_atom": 3, "cohesive_energy_eV_per_atom": 5.08, "band_gap_eV": 0.0, "states_at_fermi_level_per_eV_per_atom": 0.76, "unenhanced_sommerfeld_coefficient_mJ_per_K2_per_mol_of_atoms": 1.78, "density_g_per_cm3": 11.41, "volume_Å3_per_atom": 19.4, "magnetic_order": "none", "formation_energy_with_spin_orbit_eV_per_atom": -1.011, "band_gap_with_spin_orbit_eV": 0.0, "states_at_fermi_level_with_spin_orbit_per_eV_per_atom": 0.72, "dimensions_of_bonding": 3, "is_polar": false, "nearest_neighbours_Å": {"Pt–Ga": 2.52, "Pt–Zn": 2.58, "La–Pt": 3.24}, "neighbours": {"La": "8 Pt (4 at 3.24 and 4 at 3.45 Å), 6 Ga (4 at 3.30 and 2 at 3.39 Å) and 2 Zn at 3.39 Å", "Pt1 and Pt2": "4 Ga at 2.53 Å, 4 Pt at 3.01 Å and 4 La at 3.45 Å [distorted cuboctahedron]", "Pt3": "3 Ga (1 at 2.52 and 2 at 2.58 Å), 2 Zn at 2.58 Å and 4 La at 3.24 Å", "Zn": "4 Pt at 2.58 Å, 4 Ga at 3.01 Å and 4 La at 3.39 Å [distorted cuboctahedron]", "Ga1": "4 Pt at 2.58 Å, 4 Zn at 3.01 Å and 4 La at 3.39 Å [distorted cuboctahedron]", "Ga2": "5 Pt (1 at 2.52 and 4 at 2.53 Å) and 4 La at 3.30 Å"}, "lowest_mixture_of_other_formulas": [{"formula": "LaPt2Ga2", "space_group": "P4/nmm", "share_of_atoms": 0.75, "formation_energy_eV_per_atom": -1.074, "structure_is_by_analogy": true}, {"formula": "LaPt2Zn2", "space_group": "I4/mmm", "share_of_atoms": 0.25, "formation_energy_eV_per_atom": -0.898, "structure_is_from": "OQMD"}], "energy_above_that_mixture_meV_per_atom": 3}, "notes_on_the_results": {"notes": ["In a separate calculation of its elastic constants at 0 K, a strain lowered the structure's energy, so it came out mechanically unstable. These values are for it undistorted.", "No lower state came from starting with parallel or opposed spins."]}, "run_times": {"relaxation_and_ground_state": ["The learned potential PET-MAD, first guess at the structure, which DFT may not use (10 atoms): 13 s on 4 vCPUs (AMD EPYC).", "Our DFT code, r²SCAN single point, 16 runs (10 atoms): from 13 s (196 k-points, light settings) to 33 s (192 k-points, spin-polarised, light settings) on 4 vCPUs (AMD EPYC), summing to 6.1 min.", "Our DFT code, r²SCAN single point, 3 runs (20 atoms, spin-polarised, light settings): from 19 s (96 k-points) to 38 s (128 k-points) on 16 vCPUs (AMD EPYC), summing to 77 s.", "Our DFT code, r²SCAN relaxation (10 atoms, 196 k-points, 6 steps): 44 s on 4 vCPUs (AMD EPYC).", "Our DFT code, r²SCAN relaxation (10 atoms, 432 k-points, 7 steps): 24 s on 16 vCPUs (AMD EPYC).", "Our DFT code, r²SCAN single point with band energies (10 atoms, 256 k-points, bands at 115 k-points): 12 s on 16 vCPUs (AMD EPYC).", "Our DFT code, r²SCAN single point with density of states (10 atoms, 147 k-points, 1,176-point k-mesh for the density of states): 14 s on 16 vCPUs (AMD EPYC).", "Our DFT code, r²SCAN+SOC single point with density of states (10 atoms, 147 k-points, 1,176-point k-mesh for the density of states): 37 s on 16 vCPUs (AMD EPYC).", "Together these used 72 vCPU-minutes."]}}